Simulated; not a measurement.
{"formula": "Sr6ScAl(BO3)6", "space_group": "R-3", "property": "doping limits", "method": {"name": "r²SCAN supercells of the charged native defects, at one k-point, corrected for their size, and set against HSE06's band edges", "program": "VASP 6.6.1, with our DFT code for the band edges and the permittivity, and pydefect 0.10.1 for the correction", "known_error": "Where two crystals' limits differed by 0.75 eV or more, the one with the lower value had reached the higher measured carrier density in 26 of 26 p-type pairs, mostly against three oxides, and 36 of 47 n-type ones, and in wide gaps the limits can be too hopeful by 0.7 eV or more."}, "notes": ["A limit is the Fermi level at which the first of these native defects costs nothing, and says nothing of whether a dopant dissolves or is shallow.", "The remaining notes are on the crystal's structure and ground state.", "The gap in r²SCAN is typically 20 to 30% too narrow, by our tests."], "caution": "Some of these results are doubtful; see the notes after them.", "values": {"host_band_gap_eV": 6.89, "p_type_limit_above_valence_band_eV": 1.0, "n_type_limit_below_conduction_band_eV": 1.68, "growth_for_these_limits": "the best for each doping", "are_only_lower_bounds": true}, "structure": {"cell": {"a": 12.04, "c": 9.002}, "sites": [["Sr", "18f", 0.0401, 0.4727, 0.305], ["Sc", "3a", 0, 0, 0], ["Al", "3b", 0, 0, 0.5], ["B", "18f", 0.056, 0.1864, 0.2388], ["O", "18f", 0.0108, 0.2643, 0.1914], ["O", "18f", 0.0279, 0.8754, 0.1428], ["O", "18f", 0.0439, 0.1501, 0.3862]], "relaxed_in": "r²SCAN", "starting_structure": "a calculated one from the Materials Cloud three-dimensional crystals database, as copied in the data set Massive Atomic Diversity"}, "ground_state": {"method": "r²SCAN", "program": "our DFT code", "energy_above_hull_meV_per_atom": 0, "magnetic_order": "none"}, "notes_on_the_results": {"notes": ["The limits are from vacancies of Sr, Sc, Al, B and O; the vacancy of a whole BO₃ ion; interstitial Sr, Sc, Al, B and O; the antisites O on Sr, O on Sc, O on Al, O on B, Sr on O, Sc on O, Sc on Sr, Al on O, Al on Sr, B on O and Sr on Sc. Net charges are in brackets, with any spin. With its electrons paired, each is taken at its usual charges, or, if it has none, at growing charges of both signs, up to one that is too great for it, and beyond 4 only as far as its ions' full charges lead. Unpaired electrons are tried where one of those states has a level for them. A listed state needn't be the defect's stable one anywhere in the gap, and at a high charge may include carriers that the host traps beside it. No molecular ion was calculated as an interstitial. The supercell has 128 atoms, and its images lie 12.0 Å apart. There, at one mean-value k-point, away from Γ, VASP relaxed 196 defect structures with PBEsol, and then, with r²SCAN, each defect's best at each charge that it held. A relaxation stops, often at its first step in the second functional, once it is predicted to gain under 4 meV more in the first or 8 meV in the second, and that gain is counted. One that runs out of steps may have up to 50 meV left. The size correction (after Kumagai and Oba) uses a static permittivity of 9.9 to 10.5 by axis.", "Aligned by the mean electrostatic potential, HSE06's valence-band top lies 0.85 eV below r²SCAN's, and its conduction-band bottom 0.62 eV above r²SCAN's, whose gap is 5.41 eV with the supercell's settings. The chemical potentials are bounded by the crystal's competing phases, calculated in our DFT code with r²SCAN at 0 K, and by O₂ at 1000 K and 1 bar, with free energies from CODATA and the NIST-JANAF tables. Any lower form of its own formula is ignored.", "p-type limit: 1.00 eV, counted from the valence-band top into the gap. With the Fermi level there, the O vacancy (2+) costs nothing. This is in the growth that favours p-type doping most, with chemical potentials, counted from the elements at 0 K, of −5.73 eV for Sr, −8.38 eV for Sc, −7.22 eV for Al, −5.14 eV for B and −1.10 eV for O, in equilibrium with O₂ gas at 1000 K and 1 bar, solid Sr₃(BO₃)₂ from the Materials Project, solid Sr₃Sc(BO₃)₃ from the Materials Project and solid SrB₂O₄ from the Materials Project.", "In that growth, with the Fermi level at the valence-band top, the formation energies, in the order in which the donors would pin it, are −1.99 eV for the O vacancy (2+), −2.11 eV for the BO₃ vacancy (3+), −0.93 eV for interstitial B (3+), −0.56 eV for interstitial Al (3+), −0.09 eV for Sc on Sr (+), −0.28 eV for Sr on O (4+), −0.24 eV for Al on O (5+), 0.26 eV for B on O (5+), 0.32 eV for Sc on O (5+), 0.37 eV for interstitial Sc (3+), 1.00 eV for the BO₃ vacancy (2+, spin 1/2), 1.08 eV for Al on Sr (2+, spin 1/2), 2.87 eV for B on O (4+, spin 1/2), 3.06 eV for Sc on O (4+, spin 1/2), 3.22 eV for Al on O (4+, spin 1/2), 0.85 eV for Al on Sr (+), 1.98 eV for interstitial Sr (2+), 3.41 eV for Sr on O (3+, spin 1/2), 3.49 eV for B on O (3+), 2.59 eV for interstitial B (2+, spin 1/2), 4.34 eV for Al on O (3+), 6.06 eV for Sc on O (3+), 4.16 eV for interstitial Al (2+, spin 1/2), 4.22 eV for interstitial Sc (2+, spin 1/2), 2.17 eV for the O vacancy (+, spin 1/2), 6.27 eV for O on Al (2+, spin 3/2), 6.51 eV for B on O (2+, spin 1/2), 6.83 eV for Sr on O (2+), 3.91 eV for O on B (+), 8.37 eV for Al on O (2+, spin 1/2), 9.30 eV for Sc on O (2+, spin 1/2), 5.66 eV for O on Sr (+, spin 1/2), 6.02 eV for O on Sc (+), 7.00 eV for O on Al (+, spin 1), 9.55 eV for B on O (+), 12.63 eV for Al on O (+) and 13.17 eV for Sc on O (+). Where a defect costs more at a greater charge, by these energies it never takes that charge with the Fermi level in the gap. For a lower form of Sc on O (5+), a lower form of Al on O (+), a lower form of Al on O (5+) and a lower form of B on O (5+) there is only a rough estimate from PBEsol, by which each would pin the Fermi level later. Around the O vacancy (2+), its nearest B (at first 1.37 Å away) moves about 0.6 Å outwards.", "n-type limit: 1.68 eV, counted from the conduction-band bottom into the gap. With the Fermi level there, the Sr vacancy (2−) and Sr on Sc (−) cost nothing. This is in the growth that favours n-type doping most, with chemical potentials, counted from the elements at 0 K, of −2.52 eV for Sr, −3.01 eV for Sc, −1.64 eV for Al, −0.19 eV for B and −4.43 eV for O, in equilibrium with solid SrB₆ from the Materials Project, solid Sc₂O₃ from the Materials Project and solid Sc₃AlO₆ from Alexandria. The limit depends on how stable solid Sc₃AlO₆ really is, for which only a predicted structure was used.", "In that growth, with the Fermi level at the conduction-band bottom, the formation energies, in the order in which the acceptors would pin it, are −3.36 eV for the Sr vacancy (2−), −1.68 eV for Sr on Sc (−), −4.55 eV for the Al vacancy (3−), −2.57 eV for interstitial O (2−), −3.79 eV for the Sc vacancy (3−), −3.00 eV for the B vacancy (3−), −0.64 eV for B on O (3−), 0.32 eV for B on O (2−, spin 1/2), 0.38 eV for the Al vacancy (2−, spin 1/2), 0.58 eV for the B vacancy (2−, spin 1/2), 1.90 eV for O on Al (3−), 2.28 eV for O on B (3−), 3.60 eV for O on Sc (3−, spin 1), 2.53 eV for O on Sr (2−), 6.04 eV for Sr on O (4−), 6.20 eV for Sc on O (4−, spin 1/2), 4.89 eV for Al on O (3−), 1.90 eV for interstitial O (−, spin 1/2), 2.04 eV for the Sr vacancy (−, spin 1/2), 6.36 eV for Sc on O (3−), 7.27 eV for Sr on O (3−, spin 1/2), 5.36 eV for O on B (2−, spin 1/2), 2.69 eV for B on O (−), 5.57 eV for Al on O (2−, spin 1/2), 5.86 eV for O on Al (2−, spin 1/2), 6.22 eV for O on Sc (2−, spin 1/2), 6.96 eV for Sc on O (2−, spin 1/2), 9.77 eV for Sr on O (2−), 6.83 eV for Al on O (−), 7.63 eV for O on Sr (−, spin 1/2), 8.95 eV for Sc on O (−), 8.95 eV for O on B (−), 10.45 eV for Sr on O (−, spin 1/2), 10.61 eV for O on Al (−) and 11.09 eV for O on Sc (−). For O on Al (5−) there is only a rough estimate from PBEsol, by which it would pin the Fermi level later. Around the Sr vacancy (2−), its 9 nearest O (at first 2.52 to 2.78 Å away) move by up to 0.2 Å outwards, and its 3 nearest B (at first 2.87 to 3.02 Å away) move about 0.05 Å inwards.", "HSE06 often falls short in a gap this wide. DD-RSH-CAM, a hybrid whose exact exchange follows the crystal's screening in r²SCAN, puts the band edges 9.0 eV apart, by our DFT code and without spin–orbit coupling. In oxides that is often 0.5 eV or more too wide. With its edges in place of HSE06's, the same defects would give a p-type limit of 2.45 eV and an n-type limit of 2.38 eV. That can't be trusted across so large a difference, but the limits from HSE06 are probably too hopeful.", "Interstitial Sr (3+), O on Sr (2+), O on Sc (3+), O on Sc (2+), O on Al (3+), O on B (3+) and O on B (2+) are left out, since each doesn't hold that charge here, and takes electrons from the valence band or from distant atoms. The Sc vacancy (2−), O on Sr (4−), O on Sc (5−), O on Sc (4−) and O on B (5−) are left out, since each gave no energy, so a limit may in truth lie deeper in the gap. Whether a defect holds a charge was tested only in PBEsol or r²SCAN, so a state that is left out might be held with the Fermi level between r²SCAN's band edge and HSE06's. One of the runs for each of O on Al (+, spin 1), O on Al (2+, spin 3/2), O on Sc (3−, spin 1), O on Al (3−), O on Al (5−), Sr on O (2−), Sr on O (4−) and Al on O (3−) gave no usable energy, so a cheaper form may have been missed. A hole or an electron in a wide orbital that is made of a band's own states is taken to move with that band's edge from r²SCAN to HSE06. The formation energies above include that change, which is 0.85 eV for O on Al (+, spin 1), 0.85 eV for O on Al (2+, spin 3/2) and 0.85 eV for Al on Sr (2+, spin 1/2)."]}, "run_times": {"this_property": ["Our DFT code, r²SCAN single point (32 atoms, 3×3×3 k-mesh): 7 s on 4 vCPUs (Intel Xeon 6975P-C).", "Our DFT code, HSE06 single point with band energies (32 atoms, 3×3×3 k-mesh, bands at 4 k-points): 2.0 min on 16 vCPUs (AMD EPYC).", "Our DFT code, r²SCAN single point with band energies (32 atoms, 4×4×4 k-mesh, bands at 4 k-points): 4 s on 16 vCPUs (AMD EPYC).", "Our DFT code, r²SCAN DFPT Γ-point phonons, permittivity and Born charges with their ground state (32 atoms, 3×3×3 k-mesh, further k-points of its own for the field's response): 55 s on 16 vCPUs (AMD EPYC).", "pydefect, finite-size charge corrections, 257 runs: 2 to 5 s each on 4 vCPUs, summing to 10 min.", "Our DFT code, r²SCAN DFPT permittivity and Born charges with their ground state (32 atoms, 3×3×3 k-mesh, further k-points of its own for the field's response): 11 s on 16 vCPUs (AMD EPYC).", "Our DFT code, RPA@r²SCAN dielectric matrix at one q-point with its ground state (32 atoms, 1 k-point, 1,571 empty bands, 150 eV screening cutoff): 31 s on 16 vCPUs (AMD EPYC).", "Our DFT code, DD-RSH-CAM single point (32 atoms, 3×3×3 k-mesh): 84 s on 16 vCPUs (AMD EPYC).", "Our DFT code, DD-RSH-CAM's screened stand-in single point with band energies (32 atoms, 3×3×3 k-mesh, bands at 4 k-points): 3.0 min on 16 vCPUs (AMD EPYC).", "Its runs, timed or not, include those on the perfect crystal, and any on an element, but not those behind its hull of competing phases."]}}